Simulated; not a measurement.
{"formula": "Ba2Sr(BO3)2", "space_group": "C2/m", "property": "effective masses", "method": {"name": "r²SCAN without spin–orbit coupling or phonons, as the bare bands' conductivity masses, averaged over each edge's carriers at 300 K", "program": "The DFT code and BoltzTraP2 26.3.1", "known_error": "In our tests against HSE06 with spin–orbit coupling, r²SCAN's mean masses were 8% off for the electrons of 12 semiconductors and 13% off for the holes of nine, which were mostly too light."}, "notes": ["A carrier's mass is the harmonic mean over directions.", "The distance to the next band is the least at one k-point, among the states within 0.1 eV of the edge.", "Values are capped at 50 mₑ. A heavier mass is only rough, and the interpolation's noise can make it far too light.", "The remaining notes are on the crystal's structure and ground state.", "The gap in r²SCAN is typically 20 to 30% too narrow, by our tests."], "values": {"electron_mass_mₑ": 0.67, "electron_masses_by_direction_mₑ": {"at 23° from the normal to the ab plane": 0.46, "at 2° from [10−1]": 0.82, "along b": 0.94}, "electron_density_of_states_mass_mₑ": 0.69, "effective_density_of_conduction_states_at_300_K_per_cm3": 1.4e+19, "conduction_bottom_at": "Γ", "distance_to_the_next_conduction_band_eV": 1.06, "hole_mass_mₑ": 2.9, "hole_masses_by_direction_mₑ": {"along b": 1.5, "along a": 2.6, "normal to the ab plane": "over 50"}, "hole_density_of_states_mass_mₑ": 5.4, "effective_density_of_valence_states_at_300_K_per_cm3": 3.2e+20, "valence_top_at": "Γ", "distance_to_the_next_valence_band_eV": 0.01}, "structure": {"cell": {"a": 9.827, "b": 5.492, "c": 6.896, "beta": 119.61}, "sites": [["Ba", "4i", 0.2063, 0, 0.683], ["Sr", "2a", 0, 0, 0], ["B", "4i", 0.4485, 0, 0.2555], ["O", "4i", 0.2882, 0, 0.1666], ["O", "8j", 0.0303, 0.2825, 0.2946]], "relaxed_in": "r²SCAN", "starting_structure": "a calculated one, made by putting other elements into a structure from the Materials Project or the Crystallography Open Database and relaxing it with the learned potential PET-OMat"}, "ground_state": {"method": "r²SCAN", "program": "dft", "energy_above_hull_meV_per_atom": 0, "magnetic_order": "none"}, "notes_on_the_results": {"notes": ["Holes, whose edge lies at Γ: 1.52 mₑ along b, 2.61 along a and 140 normal to the ab plane, with a harmonic mean of 2.86. Their density-of-states mass, with all bands and valleys, is 5.42 mₑ. At the edge's own wavevector, the next band lies 0.08 eV lower. Among the states within 0.1 eV of the edge, that vertical distance falls to about 0.01 eV."]}, "run_times": {"this_property": ["r²SCAN single point with band energies, 2 runs (11 atoms, 60 k-points): 7 s (bands at 1 k-point) and 14 s (bands at 86 k-points) on 4 vCPUs (AMD EPYC).", "r²SCAN single point with band energies, 4 runs (11 atoms, 60 k-points): from 8 s (bands at 320 k-points) to 14 s (bands at 300 k-points) on 16 vCPUs (AMD EPYC), summing to 43 s.", "BoltzTraP2, band interpolation and Boltzmann transport (11 atoms, 3 bands, 612 irreducible k-points): 8 s on 4 vCPUs (AMD EPYC).", "Together these used 13 vCPU-minutes."]}}